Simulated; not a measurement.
{"formula": "Ni7PtSi8", "space_group": "P-1", "property": "a calculation that gave no result", "of": {"calculation": "the vibrations' shifts with pressure"}, "method": {"name": "the vibrations' shifts with pressure, for the crystal as relaxed in r²SCAN", "program": "dft"}, "structure": {"cell": {"a": 7.656, "b": 7.673, "c": 8.5, "alpha": 114.29, "beta": 114.22, "gamma": 95.03}, "sites": [["Ni", "2i", 0.0292, 0.3394, 0.3762], ["Ni", "2i", 0.1637, 0.9691, 0.6253], ["Ni", "2i", 0.2244, 0.914, 0.1265], ["Ni", "2i", 0.279, 0.5909, 0.8706], ["Ni", "2i", 0.3424, 0.53, 0.3794], ["Ni", "2i", 0.4132, 0.2199, 0.1277], ["Ni", "2i", 0.4682, 0.1573, 0.6195], ["Pt", "2i", 0.0911, 0.2807, 0.8744], ["Si", "2i", 0.066, 0.6376, 0.386], ["Si", "2i", 0.1123, 0.1903, 0.1305], ["Si", "2i", 0.1407, 0.067, 0.3815], ["Si", "2i", 0.2114, 0.6211, 0.1369], ["Si", "2i", 0.3071, 0.8889, 0.8759], ["Si", "2i", 0.3626, 0.4452, 0.6254], ["Si", "2i", 0.4018, 0.3054, 0.8744], ["Si", "2i", 0.4431, 0.8617, 0.6256]], "relaxed_in": "r²SCAN", "starting_structure": "an ordered model of a disordered alloy, made by putting other elements into a structure from the Materials Project or the Crystallography Open Database and relaxing it with the learned potential PET-OMat"}, "ground_state": {"method": "r²SCAN", "program": "dft", "energy_above_hull_meV_per_atom": 6, "magnetic_order": "none"}, "notes_on_the_results": {"notes": ["It was stopped before it finished."]}, "run_times": {"this_calculation": ["r²SCAN relaxation in a fixed cell, 11 runs (32 atoms, 294 k-points): from 1.9 min (2 steps) to 4.1 min (4 steps) on 16 vCPUs (AMD EPYC), summing to 31 min.", "r²SCAN DFPT Γ-point phonons with their ground state, unfinished (32 atoms, 294 k-points): 13 h on 16 vCPUs (AMD EPYC).", "Together these used 219 vCPU-hours."]}}